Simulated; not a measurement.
{"formula": "MgTi4S8", "space_group": "R-3m", "property": "electric field gradients and quadrupole couplings", "method": {"name": "r²SCAN", "program": "dft", "known_error": "In our tests on 74 crystals, none a known magnet or with a U, 83 quadrupole couplings lay typically 10% from the measured ones, but small ones can be far off, and in four salts with nearly degenerate d orbitals Fe's Mössbauer splittings were mostly 1.6 to 3 times too large."}, "notes": ["The gradients are for atoms at rest. Vzz is the tensor's principal value of largest size. A coupling is the size of eQVzz/h, for the isotope's tabulated quadrupole moment Q (Stone, IAEA, INDC(NDS)-0833, 2021). A site's number counts its element's sites in the structure's order.", "The gradients are those of the magnetic state, whose order, uneven filling of the orbitals or slight distortion can give a site a gradient or an asymmetry that the structure's symmetry forbids. Where it makes a site's atoms differ, the largest is given. An NQR line leaves out the hyperfine field of that order, which would split it.", "The remaining notes are on the crystal's structure and ground state.", "Without a U, r²SCAN can turn an insulating sulfide or selenide with moments into a metal, as r²SCAN did GaV₄S₈ in our tests, though most such metals had no gap in HSE06 either.", "r²SCAN can give a metal moments that are too large, or that the real one lacks, and can choose the wrong order."], "caution": "Some of these results are doubtful; see the notes after them.", "structure": {"cell": {"a": 7.049, "c": 17.155}, "sites": [["Mg", "3a", 0, 0, 0], ["Ti", "3b", 0, 0, 0.5], ["Ti", "9e", 0.5, 0, 0], ["S", "6c", 0, 0, 0.255], ["S", "18h", 0.1621, 0.8379, 0.5839]], "relaxed_in": "r²SCAN", "starting_structure": "a calculated one from the Alexandria database"}, "values": {"sites": {"Mg": {"Vzz_1e21_V_per_m2": -0.23, "asymmetry": 0.0, "isotope": "25Mg", "quadrupole_coupling_size_MHz": 1.13, "highest_NQR_line_MHz": 0.339}, "Ti1": {"Vzz_1e21_V_per_m2": 1.81, "asymmetry": 0.0, "Vzz_axis": "along c", "isotope": "49Ti", "quadrupole_coupling_size_MHz": 10.8, "highest_NQR_line_MHz": 2.31}, "Ti2": {"Vzz_1e21_V_per_m2": 1.84, "asymmetry": 0.03, "Vzz_axis": "at 58° to its shortest bond (to S)", "isotope": "49Ti", "quadrupole_coupling_size_MHz": 11.0, "highest_NQR_line_MHz": 2.35}, "S1": {"Vzz_1e21_V_per_m2": -0.95, "asymmetry": 0.0, "isotope": "33S", "quadrupole_coupling_size_MHz": 1.59, "highest_NQR_line_MHz": 0.794}, "S2": {"Vzz_1e21_V_per_m2": -1.1, "asymmetry": 0.88, "isotope": "33S", "quadrupole_coupling_size_MHz": 1.84, "highest_NQR_line_MHz": 1.03}}}, "ground_state": {"method": "r²SCAN", "program": "dft", "energy_above_hull_meV_per_atom": 28, "magnetic_order": "ferromagnetic"}, "notes_on_the_results": {"notes": ["At Ti1, a coarser mesh of k-points changes the gradient by 7%.", "At Mg, S1 and S2, a coarser mesh of k-points may change the gradient by up to a quarter, or by 0.04 × 10²¹ V/m² where it is small.", "Where the asymmetry is near 1, Vzz's sign and axis say little.", "The remaining notes are on the crystal's structure and ground state.", "Another structure of this formula, one from Alexandria in space group C2/m, lies 27 meV per atom below the crystal."]}, "run_times": {"this_property": ["r²SCAN single point with electric field gradients, 2 runs (13 atoms, spin-polarised): 12 s (7×7×7 k-mesh) and 21 s (9×9×9 k-mesh) on 16 vCPUs (Intel Xeon)."]}}